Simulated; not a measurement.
{"formula": "CuHg2InS4", "space_group": "Pmn2_1", "property": "point defect", "of": {"defect": "N on S's site", "site": ["S", "2a", 0, 0.1577, 0.6538]}, "method": {"name": "r²SCAN supercell at one k-point, searched from several starting structures in PBEsol, corrected for its size, and set against HSE06's band edges", "program": "VASP 6.6.1, with our DFT code for the band edges and the permittivity, and pydefect 0.10.1 for the correction", "known_error": "Twenty-four acceptors' levels were 0.26 eV from measured ones on average, and mostly too deep; formation energies were 0.5 eV off for Schottky and Frenkel pairs, nearly all in halides, and a like calculation of neutral oxygen vacancies was 0.8 eV off; those tests had no host whose gap r²SCAN closes."}, "notes": ["N₂ is taken as no richer than at 1000 K and 1 bar, and all else is at 0 K.", "The remaining notes are on the crystal's structure and ground state.", "r²SCAN puts Cu's and Ag's filled d levels too high, so such a compound's gap is typically 0.6 to 1.1 eV too narrow, and can close."], "caution": "Some of these results are doubtful; see the notes after them.", "structure": {"cell": {"a": 8.022, "b": 7.059, "c": 6.648}, "sites": [["Cu", "2a", 0, 0.1621, 0], ["Hg", "4b", 0.2488, 0.3318, 0.4942], ["In", "2a", 0, 0.8377, 0.4979], ["S", "2a", 0, 0.1577, 0.6538], ["S", "2a", 0, 0.8601, 0.1239], ["S", "4b", 0.2359, 0.3202, 0.1069]], "relaxed_in": "r²SCAN", "starting_structure": "a calculated one from the Alexandria database"}, "values": {"host_band_gap_eV": 0.72, "stable_charges": [0, -1], "transition_levels": [{"charges": "0/-1", "above_valence_band_eV": 0.03, "below_conduction_band_eV": 0.69, "kind": "shallow acceptor"}], "formation_energy_with_fermi_level_at_valence_band_top_eV": {"+1": 4.76, "0": 4.02, "-1": 4.05}, "formation_energy_with_fermi_level_in_mid_gap_eV": 3.69, "growth_for_these_energies": {"favours_the_defect": "most", "chemical_potentials_from_elements_at_0_K_eV": {"N": -1.03, "S": -0.48}, "in_equilibrium_with": ["the phases into which the crystal would decompose, in its place", "elemental Hg", "N₂ gas at 1000 K and 1 bar", "solid HgS from the Materials Project"]}}, "ground_state": {"method": "r²SCAN", "program": "our DFT code", "energy_above_hull_meV_per_atom": 15, "magnetic_order": "none"}, "notes_on_the_results": {"notes": ["Charges from +1 to −1 were calculated, in a supercell of 48 atoms whose images lie 9.7 Å apart. There, at one mean-value k-point, away from Γ, VASP relaxed twelve defect structures with PBEsol, and then, with r²SCAN, the best at each charge that the defect held. A relaxation stops, often at its first step in the second functional, once it is predicted to gain under 4 meV more in the first or 8 meV in the second, and that gain is counted. One that runs out of steps may have up to 50 meV left. The size correction (after Kumagai and Oba) uses a static permittivity of 15.2 to 17.7 by axis, from our DFT code's perturbation theory with r²SCAN. That functional gives this crystal next to no gap, so the permittivity is a rough one, from a coarse k-mesh that avoids the points of high symmetry. Of three sites it is on the one that is lowest at a charge of −1, by 0.01 and 0.04 eV in PBEsol. Its other charges were started only there, and on another site its levels may differ.", "Aligned by the mean electrostatic potential, HSE06's valence-band top lies 0.53 eV below r²SCAN's, and its conduction-band bottom 0.18 eV above r²SCAN's, whose gap is 0.01 eV with the supercell's settings. Since its bands meet or nearly do, r²SCAN's edges needn't be the same states as HSE06's, so whatever rests on them is rough. Spin–orbit coupling is left out, and may narrow that gap by up to a few tenths of an eV. Unless it is said below, a deep level stays put while those edges move, so its depth changes by that edge's shift.", "The level (0/−1) is shallow: no deeper state of its hole was found by a search that began in PBEsol, and a hydrogen-like model with a calculated band mass of 0.6 free-electron masses binds it by roughly 0.029 eV. No positive state was found to be stable in the gap (though the crossing (+1/−1) lies only 0.36 eV inside the valence band).", "At a charge of −1, it has 1 Cu at 1.97 Å, 1 In at 2.12 Å and 2 Hg at 2.20 Å, where S had 1 Cu at 2.30 Å, 1 In at 2.49 Å and 2 Hg at 2.57 Å.", "At a charge of +1 it or the atoms near it can rearrange, but the best such structure that was found misses being stable by 0.74 eV where it comes nearest: it has 1 S at 1.68 Å, 1 In at 2.22 Å and 1 Hg at 2.24 Å, where S had 1 Cu at 2.30 Å, 1 In at 2.49 Å and 2 Hg at 2.57 Å (of which 1 Cu is now 2.94 Å away and 1 Hg is now 3.35 Å away), and lies 0.7 Å off the site, and one S atom has moved 1.5 Å towards the defect's site.", "These energies put the crystal 15 meV per atom above its competing phases of other formulas, which is within the functional's error, so it is taken as level with them, which narrows the chemical potentials' range or fixes them.", "With so narrow a gap in r²SCAN the bands are far from parabolic, so the band mass is rough, and so is a shallow level's depth. Only the nearest neighbours are listed, so longer bonds may be left out."]}, "run_times": {"this_property": ["Our DFT code, r²SCAN single point (16 atoms, 36 k-points): 11 s on 4 vCPUs (AMD EPYC 9R45).", "Our DFT code, HSE06 single point, 2 runs (16 atoms, 54 k-points): 1.8 to 2.6 min each on 16 vCPUs (AMD EPYC).", "Our DFT code, HSE06 single point with band energies (16 atoms, 54 k-points, bands at 4 k-points): 7.6 min on 16 vCPUs (AMD EPYC).", "Our DFT code, r²SCAN single point with band energies (16 atoms, 54 k-points, bands at 4 k-points): 28 s on 4 vCPUs (Intel Xeon 6975P-C).", "Our DFT code, r²SCAN DFPT permittivity and Born charges with their ground state (16 atoms, 36 k-points): 22 min on 4 vCPUs (AMD EPYC 9R45).", "Our DFT code, r²SCAN DFPT Γ-point phonons with their ground state (16 atoms, 36 k-points): 38 min on 16 vCPUs (AMD EPYC).", "pydefect, finite-size charge corrections, 11 runs: 1 to 3 s each on 4 vCPUs, summing to 22 s.", "Its runs, timed or not, include those on the perfect crystal, and any on an element, but not those behind its hull of competing phases."]}}